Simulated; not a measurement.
{"formula": "Ba6Sb3P", "space_group": "P2_1/c", "property": "refractive index and optical absorption", "method": {"name": "r²SCAN+rVV10 by independent particles, moved to HSE06's gap, without excitons, local fields, phonons or spin–orbit coupling", "program": "dft", "known_error": "In our tests on 54 crystals with direct gaps over 1.2 eV, it missed the refractive index measured below the gap by 3% on average, while Abbe numbers were about a quarter too high, and absorption near the edge was often only half the measured."}, "notes": ["If p, d or f levels of Sb form a band edge, spin–orbit coupling mixes them, which can brighten a weak or forbidden transition, though not one that parity forbids, and can shrink the spread between polarisations.", "The onsets share the error of HSE06's gap. In our tests on 150 semiconductors to which it gave 1 to 4 eV, HSE06 missed the measured gap by 0.3 eV on average, and was up to about 1 eV too narrow in ionic ones.", "The remaining notes are on the crystal's structure and ground state.", "Without spin–orbit coupling, a narrow gap in r²SCAN+rVV10 of a compound of Sb, Te, Hg or Tl can be too wide as well as too narrow."], "caution": "Some of these results are doubtful; see the notes after them.", "values": {"refractive_index_at_long_wavelengths": 2.8, "electronic_permittivity": 7.87, "refractive_index_at_589_nm": 3.78, "refractive_index_at_589_nm_by_polarisation": {"at 5° from a": 3.62, "nearly perpendicular to the ab plane": 3.82, "along b": 3.88}, "birefringence_at_long_wavelengths": 0.093, "birefringence_at_589_nm": 0.269, "abbe_number": null, "onset_of_direct_absorption_at_1_per_μm_eV": 1.53, "onset_above_band_gap_eV": 0.16, "onset_of_direct_absorption_at_10_per_μm_eV": 1.96, "direct_absorption_at_589_nm_per_μm": 15, "efficiency_of_an_ideal_solar_cell_0.5_μm_thick_by_direct_absorption_percent": 28.6}, "structure": {"cell": {"a": 8.389, "b": 9.039, "c": 14.513, "beta": 125.22}, "sites": [["Ba", "4e", 0.1278, 0.1798, 0.433], ["Ba", "4e", 0.2537, 0.6968, 0.4284], ["Ba", "4e", 0.4038, 0.0724, 0.2597], ["Sb", "2a", 0, 0, 0], ["Sb", "4e", 0.2211, 0.0806, 0.7491], ["P", "2d", 0.5, 0, 0.5]], "relaxed_in": "r²SCAN+rVV10", "starting_structure": "a calculated one from the Alexandria database"}, "ground_state": {"method": "r²SCAN+rVV10", "program": "dft", "energy_above_hull_meV_per_atom": 57, "magnetic_order": "none"}, "notes_on_the_results": {"notes": ["Every transition is moved up by 0.26 eV, which makes the least direct gap 1.37 eV, as in HSE06. That is also its band gap.", "The transition across r²SCAN+rVV10's least direct gap, at Γ, is weak: its Kane energy 2|p|²/m is 0.78 eV, as a mean over polarisations. That is summed over the 2 transitions within about 0.03 eV of the lowest. The first transition at that point whose mean Kane energy is 1 eV or more lies 0.63 eV higher.", "Some polarisation reaches 1 per μm at 1.41 eV, and at 1.69 eV all of them do, a spread of 0.28 eV. The first polarisation lies at 25° from c and the last at 49° from c, 73° apart.", "Up to 8 eV, the mean ε₂, smoothed by 0.1 eV, has peaks of 10 at 3.2 eV and 6.1 at 5.2 eV.", "Light of 589 nm lies above the direct gap, so the index there is the real part of a complex one, which we haven't tested and which can change fast with the wavelength. The mean index doesn't rise from 656 nm to 486, where it is 3.67 and 3.26, so it has no Abbe number.", "Sunlight (AM1.5G) offers 33.9 mA/cm² above the band gap of 1.37 eV, of which a film 500 nm thick on a mirror, with no reflection at its front, absorbs 28.9. With only the radiative loss of a perfect absorber with that gap, a film's efficiency would be 28.6%.", "Spin–orbit coupling, which is left out, narrows the least direct gap by 0.07 eV, and may move the onsets by as much."]}, "run_times": {"this_property": ["HSE06 single point with band energies (20 atoms, 12 k-points, bands at 9 k-points): 36 s on 32 vCPUs (AMD EPYC).", "r²SCAN+rVV10 single point with independent-particle optics (20 atoms, 24 k-points, 12-point k-mesh for the optics, 317 bands, k·p interpolation between the k-points): 61 s on 16 vCPUs (AMD EPYC).", "r²SCAN+rVV10 single point with independent-particle optics (20 atoms, 24 k-points, 1 k-point for the optics, 97 empty bands): 80 s on 16 vCPUs (Intel Xeon).", "Together these used 57 vCPU-minutes."]}}